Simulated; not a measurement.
{"property": "migration barrier of a dopant or an impurity", "host": "GaSb", "host_structure": "zinc-blende", "guest": "N", "defect": "interstitial N", "charge": 0, "unpaired_electrons": 1, "choice_of_charge": "A rough first look in r²SCAN tried the charges +3, +1, 0 and −1, and set aside +3, for which it had no lowest form that held its carriers. This one was taken as the lowest of the rest over part of the gap. It needn't be the stable one at a given Fermi level.", "definition": "The highest point of the lowest path that was found on which the guest can travel without end in at least one direction, counted from the defect's lowest form (a form is a relaxed local minimum), at a fixed charge and spin. As for diffusion in equilibrium, the path needn't pass through that form, though a guest that starts there has to get out of it first. The guest may take a host atom's site while that atom stays beside it (within 3.3 Å for the lowest form, unless the path has a lower one, and about 4.7 Å on the way, or 0.3 Å more in the larger cell). It leaves out the energy to form the defect, and any trapping at others.", "method": "Plane-wave PAW DFT in our DFT code, on the host's r²SCAN lattice, with the supercell fixed and all atoms free. Forms were relaxed from many starts and joined by climbing-image elastic bands, in r²SCAN at 420 eV, in 64 sites with 2×2×2 k-points. The search then went on from its low forms and hops in 128 sites with one mean-value k-point. In all it took 90 relaxations and 64 bands in r²SCAN. r²SCAN's barrier is from single points on the deciding structures, at 520 eV with 2×2×2 k-points. HSE06's adds to each of those the change from r²SCAN to HSE06 in the 64-site cell, where both relaxed the forms and the bands. HSE06 had no search of its own. The number of unpaired electrons was held, and a path on which it changes could be lower. There is no zero-point, thermal, spin–orbit or added dispersion term.", "known_errors": "Against measured barriers of interstitials, r²SCAN missed 13 in covalent semiconductors, mostly silicon, by 0.11 eV on average (at worst 0.75 too low); 5 of H, Li and He in TiO₂, SnO₂ and In₂O₃ by 0.42 eV on average (at worst 1.15 too low); and 10 loosely measured ones, most in nitrides, by 0.43 eV on average (at worst 1.15 too low). HSE06 did about as well. None was of a halogen or in HfO₂, ZrO₂ or Al₂O₃, and a measured barrier can include trapping or be along a harder direction. The search can miss a lower form or path. A second one, with other random starts and twice the effort, moved 3 of 97 barriers by over 0.1 eV. VASP, on the same structures, came within 0.02 eV of 18 r²SCAN barriers of closed-shell defects in hosts with a gap, on average, and 0.11 at worst.", "doubts": ["Some of these results are doubtful; see the notes after them."], "migration_barrier_eV": {"r2SCAN": 0.68, "HSE06": 0.72}, "r2SCAN_barrier_is_for_travel": "in all three dimensions", "directions": {"about": "These are r²SCAN's as relaxed, and those by extent count from form A. Directions and planes are in the conventional cell, and stand for their equivalents, which together may span more dimensions than one path does. All but the lowest had a lighter search, and so are upper bounds.", "r2SCAN_barriers_by_extent_of_travel_eV": {"in all three dimensions": 0.45}}, "path": {"about": "Structures and energies here are r²SCAN's as relaxed, before the final single points, and energies count from form A. A letter stands for all of a form's copies by symmetry, and a hop may be taken either way. Up to five of the lowest forms are listed, with those on the path. Other atoms than those named may lie well off their sites.", "forms": {"A": {"r2SCAN_energy_eV": 0.0, "is": "N between the sites. Nearest to the guest are 2 Ga at 1.88 to 1.90 Å and 1 Sb at 2.00 Å."}, "B": {"r2SCAN_energy_eV": 0.27, "is": "N between the sites. Nearest to the guest are 1 Ga at 1.86 Å and 1 Sb at 1.99 Å."}, "C": {"r2SCAN_energy_eV": 0.28, "is": "N between the sites. Nearest to the guest are 1 Ga at 1.85 Å and 1 Sb at 1.99 Å."}, "D": {"r2SCAN_energy_eV": 0.39, "is": "N between the sites. Nearest to the guest are 1 Ga at 1.85 Å and 2 Sb at 2.05 to 2.22 Å."}, "E": {"r2SCAN_energy_eV": 0.47, "is": "N between the sites. Nearest to the guest are 1 Ga at 1.85 Å and 1 Sb at 1.99 Å."}}, "hops": [{"hop": 1, "between": ["B", "A"], "largest_moves": "N by 1.0 Å", "r2SCAN_energies_along_it_eV": [0.27, 0.3, 0.45, 0.12, 0.0]}, {"hop": 2, "between": ["D", "B"], "largest_moves": "N by 0.6 Å and Sb by 0.5 Å", "r2SCAN_energies_along_it_eV": [0.39, 0.41, 0.28, 0.28, 0.27]}, {"hop": 3, "between": ["D", "D"], "largest_moves": "N by 0.4 Å", "r2SCAN_energies_along_it_eV": [0.39, 0.4, 0.42, 0.4, 0.39], "is_the_highest": true}, {"hop": 4, "between": ["A", "A"], "largest_moves": "Sb by 0.7 Å", "r2SCAN_energies_along_it_eV": [0.0, 0.01, 0.02, 0.03, 0.03]}], "a_sequence_of_hops_that_repeats": [1, 2, 3, 2, 1, 4], "at_the_highest_saddle": "Nearest to the guest are 1 Ga at 1.84 Å and 2 Sb at 2.11 Å."}, "r2SCAN_as_relaxed_by_sites_in_the_supercell_eV": {"64": 0.69, "128": 0.45, "64, for the larger cell's form and saddle": 0.51}, "structures": {"about": "The cells are the host's r²SCAN ones. The atoms are those within 4.5 Å of the guest, in Å from it, as r²SCAN relaxed them. The saddle needn't lie beside the lowest form.", "space_group": "F-43m (216)", "conventional_cell_ang": [[6.132, 0.0, 0.0], [0.0, 6.132, 0.0], [0.0, 0.0, 6.132]], "supercell_ang": [[0.0, 12.265, 12.265], [12.265, 0.0, 12.265], [12.265, 12.265, 0.0]], "lowest_form": ["N 0.00 0.00 0.00", "Ga 1.29 -1.24 -0.58", "Ga -1.22 1.27 -0.71", "Sb -0.22 0.29 1.97", "Sb -0.03 -3.04 -1.95", "Sb 3.11 0.09 -1.93", "Sb -3.09 -0.04 -1.99", "Sb 0.10 3.16 -1.97", "Ga -1.66 -1.63 2.99", "Ga 1.71 1.73 2.97", "Ga -1.56 -1.56 -3.52", "Sb -2.82 2.87 1.11", "Ga 1.61 1.62 -3.50", "Sb 2.89 -2.83 1.11", "Sb -3.03 -3.01 1.20"], "highest_saddle": ["N 0.00 0.00 0.00", "Ga 1.83 -0.12 0.11", "Sb -0.51 -1.59 -1.29", "Sb -0.51 1.29 1.59", "Ga -1.91 -0.13 -2.96", "Ga -1.91 2.96 0.13", "Sb 3.01 1.50 -1.50", "Ga -1.90 -0.19 3.25", "Ga -1.90 -3.25 0.19", "Sb 2.94 -1.77 1.77", "Sb -3.41 1.40 -1.40", "Sb -3.42 -1.71 1.71", "Ga 1.23 2.90 -2.90", "Ga 1.19 -3.10 -2.80", "Ga 1.19 2.80 3.11"]}, "notes_on_the_results": {"doubts": ["The search reached its limit of time before it had tried every likely hop, so a lower path is likelier than usual.", "The final single points moved r²SCAN's barrier by +0.23 eV, so it depends on the k-points, or on which electronic state a run finds."]}, "warnings_in_any_run_including_those_set_aside": {"cutoff_below_recommended": "The cutoff of 420 eV is below the recommended 500 eV.", "changed_spin": "The magnetic moment of an atom or the cell changed by 0.1 Bohr magnetons between two SCF runs.", "lost_moment": "An atom or the cell lost its initial magnetic moment.", "neb_electronic_states": "The barrier may be based on energies from two different electronic states.", "barrier_in_doubt": "The path is highest at an end point, so it has no barrier, to the accuracy of force_tolerance.", "neb_end_point": "The last end point is at least 0.030 eV higher than another geometry on the same side of the energy maximum, so the barrier from this end point is underestimated."}, "run_times": ["a first look at one charge, with several r²SCAN relaxations side by side, in our DFT code (65 atoms): 2,814 s on 16 vCPUs (AMD EPYC).", "a stretch of the search, which is many r²SCAN relaxations and elastic bands, in our DFT code, 9 runs (65 to 129 atoms): 913 to 6,928 s each on 32 vCPUs (AMD EPYC).", "r²SCAN single point, in our DFT code, 2 runs (65 atoms): 68 to 78 s each on 16 vCPUs (AMD EPYC).", "r²SCAN single point, at the higher cutoff and on the finer mesh, in our DFT code, 4 runs (129 atoms): 340 to 493 s each on 16 vCPUs (AMD EPYC).", "relaxations in r²SCAN and then in HSE06, in our DFT code (65 atoms): 1,071 s on 16 vCPUs (AMD EPYC).", "elastic bands in r²SCAN and then in HSE06, with their ends' relaxations, in our DFT code, 4 runs (65 atoms): 2,487 to 5,992 s each on 32 vCPUs (AMD EPYC, Intel Xeon).", "HSE06 single point, in our DFT code (65 atoms): 904 s on 16 vCPUs (AMD EPYC)."]}